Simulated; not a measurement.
{"material": "amorphous In₅₅Sn₂₉Ga₉Zn₇ oxide", "family": "amorphous oxide semiconductors", "design": {"base": "In", "second": "Zn", "second_percent": 7, "third": "Ga", "third_percent": 9, "fourth": "Sn", "fourth_percent": 29}, "nominal_atomic_percent": {"Ga": 3.45, "In": 21.07, "O": 61.69, "Sn": 11.11, "Zn": 2.68}, "method": "One cell of this glass, which learned potentials quenched from the melt and DFT then relaxed. One cell's values scatter about the glass's. Springs kept the hot anions from pairing. So fast a quench leaves more disorder than a real glass has, and the composition may really crystallise or unmix. VASP then calculated the cells in r²SCAN+rVV10 at one k-point, without spin. A cell counts as relaxed if no force is over 0.15 eV/Å. A learned potential proposes how the ions follow a strain or a field, and directions in which it slides are pinned. That can leave one cell's modulus a fifth too high. The moduli are Voigt's averages, an upper bound. Neighbours are counted within 1.32 times the cation's usual distance to its three nearest anions, and their means are over the cations. The mean bond length averages each kind of bond's median. The formation energy is from the elements' crystals and molecules, whose runs had their own cutoff and k-meshes, with no correction. The electrons' responses are plain r²SCAN's. The spectrum is of independent electrons on a finer mesh, with the empty bands raised by HSE06's shift. Tauc's line is fitted where α is 30,000 to 200,000 per cm, and no gap is given where it ends well below the cells' lowest transitions. The index is at 633 nm, from ε∞ in a finite field, with that spectrum's dispersion.", "check_against_measurements": {"summary": "Against measurements on dense films and bulk glasses of oxides and oxynitrides, this method's mean error, and its root-mean-square error in a change, were: density 1% low and 5% (45 cases); Young's modulus 18% low and 21% (29 cases); index 1% high and 3% (34 cases); dielectric constant κ 3% low and 37% (76 cases); Tauc gap 13% low and 23% (31 cases, and 1 with no value). Over amorphous materials of all sorts, they were 1% high and 2% for 50 bond lengths, and 1% high and 13% for 53 coordination numbers. No formation energy or thermal conductivity was compared.", "properties": {"density": {"bar": "met", "least_change_taken_as_resolved": "12%"}, "Young's modulus": {"bar": "missed, with an error in a change of 21% (23% among films), against a bar of 11% and 64% for predicting no change", "least_change_taken_as_resolved": "26%"}, "refractive index": {"bar": "missed, with an error in a change of 4.1% among films, against a bar of 3.5% and 19% for predicting no change", "least_change_taken_as_resolved": "7%"}, "dielectric constant κ": {"bar": "missed, with an error in a change of 37% (45% among films), against a bar of 15% and 90% for predicting no change", "least_change_taken_as_resolved": "57%"}, "mean bond length": {"bar": "missed, with an error in a change of 2.7% among films, against a bar of 2% and 22% for predicting no change", "least_change_taken_as_resolved": "4%"}, "mean coordination number": {"bar": "missed, with an error in a change of 13% (15% among films), against a bar of 10% and 69% for predicting no change", "least_change_taken_as_resolved": "17%"}}}, "atoms_in_the_cell": {"Ga": 3, "In": 21, "O": 61, "Sn": 11, "Zn": 3}, "density_g_per_cm3": 6.68, "youngs_modulus_gpa": 103.039, "mean_coordination": 5.579, "mean_bond_length_angstrom": 2.107, "formation_energy_ev_per_atom": -1.789, "bulk_modulus_gpa": 107.002, "shear_modulus_gpa": 38.462, "failures": [], "structure_from_the_learned_potential": {"cubic_cell_side_angstrom": 10.836, "positions_angstrom": {"Ga": [[1.41, 4.113, 4.144], [9.821, 2.734, 4.533], [3.565, 9.416, 5.703]], "In": [[7.094, 2.172, 5.621], [8.358, 8.324, 10.308], [2.879, 8.92, 9.081], [3.279, 5.411, 2.086], [5.759, 7.448, 8.146], [8.271, 7.243, 2.629], [4.344, 3.517, 5.09], [5.69, 6.687, 0.427], [2.833, 4.691, 9.799], [8.269, 4.867, 10.302], [9.3, 10.179, 4.438], [8.045, 1.534, 1.869], [8.126, 5.705, 5.564], [0.088, 3.84, 1.157], [0.558, 6.995, 0.104], [7.547, 0.134, 8.203], [5.093, 6.566, 4.593], [6.684, 9.207, 5.714], [0.316, 0.048, 7.111], [2.344, 0.946, 0.235], [0.655, 7.387, 4.298]], "O": [[7.84, 0.218, 5.8], [1.748, 5.229, 0.688], [6.385, 0.165, 1.97], [3.789, 2.165, 1.241], [4.882, 8.473, 9.909], [1.398, 0.558, 2.177], [9.947, 5.507, 0.514], [2.576, 2.648, 4.059], [9.658, 6.423, 4.093], [0.032, 3.361, 3.145], [0.558, 2.051, 7.881], [7.001, 5.918, 3.838], [7.19, 8.989, 7.775], [0.721, 3.712, 5.765], [4.412, 5.63, 8.353], [1.19, 2.709, 10.582], [10.016, 7.533, 9.399], [9.598, 3.685, 9.047], [3.547, 10.719, 3.646], [9.272, 2.531, 0.493], [4.813, 10.392, 6.794], [5.444, 1.928, 4.299], [7.139, 6.659, 9.605], [7.672, 10.268, 10.238], [2.149, 6.917, 9.336], [9.99, 9.231, 6.277], [0.349, 0.081, 10.671], [3.971, 10.206, 1.121], [2.968, 0.188, 9.164], [7.34, 5.618, 1.29], [9.732, 8.224, 1.175], [3.521, 5.442, 5.608], [4.289, 7.26, 2.053], [6.648, 3.784, 9.6], [9.319, 0.077, 2.423], [4.723, 4.723, 3.368], [9.506, 0.541, 8.432], [1.617, 4.657, 8.03], [6.84, 8.33, 1.08], [9.487, 6.016, 7.171], [0.256, 9.356, 3.59], [6.458, 6.915, 6.249], [5.478, 0.897, 10.022], [6.344, 2.793, 1.632], [1.066, 6.903, 6.35], [1.675, 5.707, 3.385], [3.737, 2.336, 6.701], [3.666, 8.085, 7.197], [2.08, 10.667, 5.866], [1.637, 8.574, 1.21], [8.169, 2.54, 3.736], [8.961, 3.581, 5.999], [4.987, 8.663, 4.639], [4.499, 4.887, 0.37], [6.217, 4.077, 6.078], [10.659, 1.09, 4.973], [1.018, 9.224, 8.194], [7.897, 8.718, 4.082], [3.946, 2.928, 9.257], [6.366, 1.744, 7.631], [2.59, 8.255, 4.287]], "Sn": [[4.8, 1.143, 2.641], [4.476, 1.085, 8.097], [3.238, 8.918, 2.516], [5.849, 9.987, 0.265], [2.749, 6.266, 7.256], [10.549, 7.812, 7.528], [1.707, 0.763, 4.132], [5.29, 2.892, 10.766], [10.42, 4.201, 7.349], [0.02, 9.926, 1.615], [10.36, 1.796, 9.722]], "Zn": [[6.609, 4.408, 2.678], [5.714, 4.114, 7.935], [2.075, 2.887, 7.173]]}}, "structure_relaxed_by_dft": {"cubic_cell_side_angstrom": 10.822, "positions_angstrom": {"Ga": [[1.411, 4.117, 4.138], [9.803, 2.734, 4.532], [3.572, 9.4, 5.687]], "In": [[7.084, 2.172, 5.618], [8.352, 8.323, 10.279], [2.873, 8.91, 9.073], [3.276, 5.387, 2.077], [5.752, 7.434, 8.14], [8.262, 7.216, 2.62], [4.332, 3.508, 5.086], [5.684, 6.668, 0.422], [2.81, 4.669, 9.786], [8.26, 4.861, 10.302], [9.296, 10.175, 4.431], [8.031, 1.532, 1.858], [8.101, 5.684, 5.559], [0.093, 3.843, 1.159], [0.557, 6.991, 0.115], [7.531, 0.13, 8.186], [5.075, 6.557, 4.584], [6.702, 9.167, 5.712], [0.314, 0.058, 7.107], [2.343, 0.953, 0.227], [0.65, 7.388, 4.295]], "O": [[7.824, 0.215, 5.783], [1.742, 5.227, 0.686], [6.377, 0.152, 1.983], [3.778, 2.174, 1.239], [4.876, 8.466, 9.893], [1.402, 0.575, 2.168], [9.926, 5.517, 0.542], [2.573, 2.638, 4.052], [9.648, 6.406, 4.094], [0.035, 3.349, 3.138], [0.553, 2.058, 7.868], [6.984, 5.913, 3.838], [7.223, 8.954, 7.787], [0.704, 3.707, 5.754], [4.402, 5.619, 8.346], [1.2, 2.723, 10.557], [10.008, 7.509, 9.387], [9.592, 3.7, 9.046], [3.547, 10.696, 3.644], [9.259, 2.54, 0.491], [4.829, 10.357, 6.808], [5.438, 1.915, 4.302], [7.134, 6.643, 9.593], [7.67, 10.275, 10.233], [2.136, 6.906, 9.326], [9.963, 9.227, 6.271], [0.341, 0.096, 10.652], [3.967, 10.192, 1.114], [2.958, 0.19, 9.145], [7.32, 5.595, 1.295], [9.727, 8.23, 1.172], [3.498, 5.428, 5.599], [4.284, 7.24, 2.044], [6.644, 3.776, 9.592], [9.318, 0.095, 2.426], [4.711, 4.704, 3.365], [9.484, 0.553, 8.421], [1.601, 4.654, 8.015], [6.834, 8.315, 1.074], [9.469, 6.016, 7.155], [0.287, 9.37, 3.591], [6.445, 6.907, 6.244], [5.469, 0.896, 10.013], [6.33, 2.775, 1.629], [1.063, 6.903, 6.345], [1.665, 5.714, 3.367], [3.722, 2.298, 6.672], [3.666, 8.073, 7.184], [2.08, 10.645, 5.864], [1.642, 8.569, 1.21], [8.143, 2.566, 3.72], [8.934, 3.575, 6.008], [5.004, 8.659, 4.612], [4.487, 4.871, 0.361], [6.202, 4.081, 6.061], [10.645, 1.087, 4.979], [1.011, 9.218, 8.188], [7.905, 8.703, 4.066], [3.944, 2.925, 9.224], [6.358, 1.754, 7.622], [2.604, 8.219, 4.287]], "Sn": [[4.793, 1.144, 2.639], [4.472, 1.077, 8.085], [3.24, 8.899, 2.512], [5.847, 9.971, 0.271], [2.745, 6.26, 7.251], [10.528, 7.809, 7.516], [1.703, 0.756, 4.128], [5.281, 2.894, 10.75], [10.402, 4.207, 7.343], [0.024, 9.927, 1.607], [10.349, 1.808, 9.706]], "Zn": [[6.617, 4.377, 2.698], [5.7, 4.097, 7.926], [2.073, 2.883, 7.152]]}}, "run_times": ["melt and quench on the learned potential PET-MAD-S 1.6 (with VASP's single points, to correct its pressure), 6 runs (97 to 102 atoms): 3,171 to 5,907 s each on 16 vCPUs (AMD EPYC, Intel Xeon).", "r²SCAN+rVV10 relaxation in VASP, 6 runs (97 to 102 atoms): 669 to 5,286 s each on 16 vCPUs (AMD EPYC, Intel Xeon).", "r²SCAN response to a field in VASP, 4 runs (97 to 99 atoms): 2,512 to 4,645 s each on 16 vCPUs (AMD EPYC, Intel Xeon).", "r²SCAN+rVV10 force constants in VASP, 4 runs (97 to 99 atoms): 1,331 to 2,471 s each on 16 vCPUs (AMD EPYC).", "r²SCAN+rVV10 elastic constants in VASP, 6 runs (97 to 102 atoms): 2,803 to 4,824 s each on 16 vCPUs (AMD EPYC).", "HSE06 levels in VASP, 4 runs (97 to 99 atoms): 228 to 584 s each on 16 vCPUs (AMD EPYC, Intel Xeon).", "r²SCAN optical spectrum in VASP, 4 runs (97 to 99 atoms): 1,263 to 2,470 s each on 16 vCPUs (AMD EPYC, Intel Xeon)."]}